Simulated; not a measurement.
{"subject": "Zn₂SnO₄ with Mo on 25% of the Sn sites (3.1×10²¹ cm⁻³)", "series": ["Dopants on 25% of the Sn sites of Zn₂SnO₄ (3.1×10²¹ cm⁻³)", "Mo on Sn in Zn₂SnO₄"], "host": {"name": "Zn₂SnO₄", "space_group": "P4_122", "conventional_vectors_ang": {"a": [6.133, 0.0, 0.0], "b": [0.0, 6.133, 0.0], "c": [0.0, 0.0, 8.615]}, "about": "Its lattice was relaxed beforehand in our DFT code, with r²SCAN. It's an inverse spinel with its octahedral Zn and Sn ordered.", "conduction_edge_at": "Γ", "valence_edge_at": "0.56 of the way from Γ to Z"}, "cell": {"about": "One neutral dopant in a periodic cell with the undoped lattice, so the dopants form an ordered array, all of them substitutional, with no pairs, clusters or compensating defects. It doesn't show whether so much can be dissolved, or how much of it would be active in a real sample. In particular, one neutral dopant can't form a negative DX centre by taking another's electron.", "formula": "Zn8Sn3O16Mo", "nearest_dopants_apart_ang": 6.1, "vectors_ang": [[6.133, 0.0, 0.0], [0.0, 6.133, 0.0], [0.0, 0.0, 8.615]]}, "structure": {"method": "r²SCAN in VASP 6.6.1 (our patched build), on a k-mesh of 4×4×4, shifted off Γ, with our own optimiser. PBEsol first relaxed 6 starts with no symmetry in a cell of 56 atoms: the dopant on its site, with its neighbours moved out or in, with a bond broken in either of two ways, and shaken. r²SCAN then relaxed the lowest few there, each with the symmetry that it nearly had, and the best once more with no symmetry and a bond stretched. That search was repeated in a cell of 28 atoms, where free electrons cost more, and its best form, if new, was tried too. The lowest, and up to five others that might be lower at this concentration, were then relaxed in this cell. A form with less symmetry is taken only if it's lower by about 0.03 eV. In r²SCAN, a dopant whose valence differs from the replaced atom's began with a moment, and unless one is given lost it, or was lower without it. A hybrid's own relaxation, which wasn't run, might trap a carrier that this leaves free.", "known_error": "The search can miss a lower form for a dopant with two or more spare electrons. ", "site": "Sn site, beside 6 O", "point_group": "2", "keeps_the_site's_symmetry": true, "dopant's_move_ang": 0.01, "bonds_ang": ["O 1.973", "O 1.973", "O 2.086", "O 2.086", "O 2.099", "O 2.099"], "moment_bohr_magnetons": 2.0, "the_replaced_atom's_bonds_ang": ["O 2.035", "O 2.035", "O 2.080", "O 2.080", "O 2.112", "O 2.112"], "atoms_near_the_dopant_ang": ["Mo 0.000 0.000 0.000", "O 1.453 -1.333 0.026", "O -1.454 -1.333 -0.026", "O -1.430 1.517 -0.080", "O 1.430 1.517 0.080", "O 0.158 0.129 2.089", "O -0.159 0.129 -2.089"]}, "lattice_strain": {"method": "r²SCAN in VASP 6.6.1 (our patched build): the doped cell's stress, less the undoped cell's and corrected for the plane waves' cutoff and the forces left on its atoms, over the host's stiffness. This is the strain that would free the cell, to first order, averaged over the dopant's orientations. It includes the free carriers' own effect. The bands below are at the undoped lattice, and the gap's further change is the undoped host's under this strain, in r²SCAN.", "known_error": "Against measured lattices, for 17 dopants in Si, Ge, diamond, GaAs, GaSb and two oxides, the median error in the strain over the dopants' density was 0.25 Å³, or 9%, with every sign right, which passed our check. In those oxides, Nb's in SrTiO₃ was 1% too large, and Sn's in In₂O₃ 37% too small. It has no layered host.", "mean_linear_strain_percent": -0.171, "by_axis_percent": {"across c": -0.396, "along c": 0.278}, "linear_strain_over_the_dopants'_density_ang3": -0.55, "gap's_further_change_eV": 0.007}, "bands": {"method": "Each method is a self-consistent run in VASP 6.6.1 (our patched build) on the structure above, with a Gaussian smearing of 0.08 eV and no spin–orbit coupling. Our own script unfolds its orbitals by projecting them on the host's Bloch states. A doped cell's band edge is where most of the weight of the host's edge state has gone, so the dopant's own states may lie in the gap beyond it. Where the dopant splits degenerate states, an edge or valley is the mean of those that fold onto one k-point of the cell. Changes are from the same cell with no dopant, and an edge's own shift is against the mean potential at the cores of the host's atoms beyond the dopant's neighbours. A share on an atom is that of the weight within all the atoms' spheres. Carriers count as free where over half of their orbital (or 35%, if that gives a whole number of them) lies on the host's few states nearest the edge, or nearly all on its nearest dozen, and the edge itself holds some. Two filled orbitals that share one such state evenly count as one. The plane waves reach 430 eV, with the PAW files Mo_sv, O_GW, Sn_d and Zn_GW. Levels are from the doped cell's valence edge, and their ranges are over the k-points that were run. The dopant's own are the states with over a quarter of their weight on it, within the energies that were looked at.", "known_error": "Which of a dopant's carriers are bound, and its own levels, weren't checked against measurements, and one dopant in a cell can't be a mixture of charge states. Mo on 6.25% of In₂O₃'s In sites has no free electrons here in HSE06, though measured Mo-doped films have 2 to 5×10²⁰ cm⁻³. In our tests on F in ZnO and Al in Si, a cutoff of 620 eV with finer grids moved the meta-GGAs' change of gap, Fermi level and mass by at most 1%. For Al in 54 atoms of Si, a finer k-mesh moved HSE06's by 3%, 1% and under 1%. The array's shape matters. For 147 dopants in two shapes of cell, scaled to one concentration, r²SCAN's change of gap differed by a median of 0.012 eV (28% of it), and for one in ten by over 0.04 eV, or more than its own size. ", "HSE06, a screened hybrid": {"k_mesh": "3×3×3, through Γ", "spin": "It was started with a moment, and the array's moments are all parallel. An edge's level is the two spins' mean.", "outcome": "It gives no free carriers.", "moment_bohr_magnetons": {"cell": 2.0, "in_the_dopant's_sphere": 1.71, "in_its_neighbours'": 0.07}, "undoped_gap_eV": 3.228, "gap_change_eV": 0.308, "conduction_edge": {"shift_eV": 0.298, "weight_kept_percent": 89, "on_the_dopant_percent": 3.3, "minority_spin_over_majority_eV": 0.032}, "valence_edge": {"shift_eV": -0.01, "weight_kept_percent": 94, "on_the_dopant_percent": 0.5, "split_in_the_majority_spin_between": [{"shift_eV": -0.118, "weight_percent": 28}, {"shift_eV": 0.016, "weight_percent": 65}], "minority_spin_over_majority_eV": 0.034}, "gap_between_the_cell's_filled_and_empty_bands_at_the_k_points_run_eV": 1.601, "impurity_bands_in_the_gap": [{"spin": "majority", "mean_eV": 1.79, "range_eV": [1.65, 1.92], "filled_percent": 100, "on_the_dopant_percent": 71, "on_its_neighbours_percent": 18, "can_hold_electrons": 2}], "dopant's_own_levels": [{"shell": "d", "lies": "in the gap", "spin": "majority", "mean_eV": 1.79, "range_eV": [1.65, 1.92], "filled_percent": 100, "on_the_dopant_percent": 71}, {"shell": "d", "lies": "in the conduction band", "spin": "majority", "mean_eV": 4.14, "range_eV": [3.91, 4.27], "filled_percent": 0, "on_the_dopant_percent": 78}, {"shell": "d", "lies": "in the conduction band", "spin": "minority", "mean_eV": 5.33, "range_eV": [4.66, 5.75], "filled_percent": 0, "on_the_dopant_percent": 70}], "energies_looked_at_eV": [-1.1, 7.0], "notes": ["The cell's own gap is narrower than that between these edges, since other states lie between them."]}, "r²SCAN, a meta-GGA": {"k_mesh": "6×6×6, shifted off Γ", "spin": "It was started with a moment, and the array's moments are all parallel. An edge's level is the two spins' mean.", "outcome": "It gives no free carriers.", "moment_bohr_magnetons": {"cell": 2.0, "in_the_dopant's_sphere": 1.68, "in_its_neighbours'": 0.08}, "undoped_gap_eV": 2.006, "gap_change_eV": 0.319, "conduction_edge": {"shift_eV": 0.296, "weight_kept_percent": 85, "on_the_dopant_percent": 5.5, "minority_spin_over_majority_eV": 0.039}, "valence_edge": {"shift_eV": -0.023, "weight_kept_percent": 95, "on_the_dopant_percent": 0.5, "split_in_the_majority_spin_between": [{"shift_eV": -0.193, "weight_percent": 22}, {"shift_eV": 0.017, "weight_percent": 71}], "minority_spin_over_majority_eV": 0.027}, "gap_between_the_cell's_filled_and_empty_bands_at_the_k_points_run_eV": 0.373, "impurity_bands_in_the_gap": [{"spin": "majority", "mean_eV": 1.79, "range_eV": [1.63, 1.93], "filled_percent": 100, "on_the_dopant_percent": 73, "on_its_neighbours_percent": 16, "can_hold_electrons": 2}], "dopant's_own_levels": [{"shell": "d", "lies": "in the gap", "spin": "majority", "mean_eV": 1.79, "range_eV": [1.63, 1.92], "filled_percent": 100, "on_the_dopant_percent": 73}, {"shell": "d", "lies": "in the conduction band", "spin": "majority", "mean_eV": 2.74, "range_eV": [2.51, 2.94], "filled_percent": 0, "on_the_dopant_percent": 75}, {"shell": "d", "lies": "in the conduction band", "spin": "minority", "mean_eV": 4.01, "range_eV": [3.33, 4.7], "filled_percent": 0, "on_the_dopant_percent": 73}], "energies_looked_at_eV": [-1.0, 5.8], "notes": ["The cell's own gap is narrower than that between these edges, since other states lie between them."]}, "TASK, a meta-GGA made for band gaps": {"k_mesh": "6×6×6, shifted off Γ", "spin": "It was started with a moment, and the array's moments are all parallel. An edge's level is the two spins' mean.", "outcome": "It gives no free carriers.", "moment_bohr_magnetons": {"cell": 2.0, "in_the_dopant's_sphere": 1.81, "in_its_neighbours'": -0.05}, "undoped_gap_eV": 2.893, "gap_change_eV": 0.343, "conduction_edge": {"shift_eV": 0.32, "weight_kept_percent": 90, "on_the_dopant_percent": 2.9, "minority_spin_over_majority_eV": 0.043}, "valence_edge": {"shift_eV": -0.023, "weight_kept_percent": 95, "on_the_dopant_percent": 0.4, "split_in_the_majority_spin_between": [{"shift_eV": -0.205, "weight_percent": 20}, {"shift_eV": 0.024, "weight_percent": 72}], "minority_spin_over_majority_eV": 0.015}, "gap_between_the_cell's_filled_and_empty_bands_at_the_k_points_run_eV": 0.55, "conduction_band_at_the_level_that_one_electron_for_each_dopant_would_reach": {"slope_over_the_undoped_band's": 0.87, "with_only_the_seven_nearest_put_down_to_the_array": 0.87, "with_the_array's_own_slowing": 0.79, "weight_kept_percent": 69, "on_the_dopant_percent": 16.0, "mostly_in_its_shell": "d", "on_the_replaced_atom_when_undoped_percent": 6.4}, "impurity_bands_in_the_gap": [{"spin": "majority", "mean_eV": 1.92, "range_eV": [1.78, 2.05], "filled_percent": 100, "on_the_dopant_percent": 73, "on_its_neighbours_percent": 17, "can_hold_electrons": 2}, {"spin": "majority", "mean_eV": 2.79, "range_eV": [2.6, 2.98], "filled_percent": 0, "on_the_dopant_percent": 76, "on_its_neighbours_percent": 18, "can_hold_electrons": 1}], "dopant's_own_levels": [{"shell": "d", "lies": "in the gap", "spin": "majority", "mean_eV": 1.92, "range_eV": [1.78, 2.04], "filled_percent": 100, "on_the_dopant_percent": 73}, {"shell": "d", "lies": "in the gap", "spin": "majority", "mean_eV": 2.79, "range_eV": [2.62, 2.98], "filled_percent": 0, "on_the_dopant_percent": 76}, {"shell": "d", "lies": "in the conduction band", "spin": "minority", "mean_eV": 4.58, "range_eV": [3.98, 5.2], "filled_percent": 0, "on_the_dopant_percent": 76}, {"shell": "d", "lies": "in the conduction band", "spin": "majority", "mean_eV": 6.27, "range_eV": [5.39, 6.9], "filled_percent": 0, "on_the_dopant_percent": 45}], "energies_looked_at_eV": [-1.1, 6.7], "notes": ["The cell's own gap is narrower than that between these edges, since other states lie between them."]}, "LAK, a meta-GGA made for gaps and bonding": {"k_mesh": "6×6×6, shifted off Γ", "spin": "It was started with a moment, and the array's moments are all parallel. An edge's level is the two spins' mean.", "outcome": "It gives no free carriers.", "moment_bohr_magnetons": {"cell": 2.0, "in_the_dopant's_sphere": 1.71, "in_its_neighbours'": 0.08}, "undoped_gap_eV": 2.266, "gap_change_eV": 0.296, "conduction_edge": {"shift_eV": 0.276, "weight_kept_percent": 63, "on_the_dopant_percent": 16.0, "split_in_the_majority_spin_between": [{"shift_eV": 0.241, "weight_percent": 63}, {"shift_eV": 0.382, "weight_percent": 28}], "minority_spin_over_majority_eV": 0.071}, "valence_edge": {"shift_eV": -0.02, "weight_kept_percent": 94, "on_the_dopant_percent": 0.5, "split_in_the_majority_spin_between": [{"shift_eV": -0.193, "weight_percent": 22}, {"shift_eV": 0.02, "weight_percent": 71}], "minority_spin_over_majority_eV": 0.028}, "gap_between_the_cell's_filled_and_empty_bands_at_the_k_points_run_eV": 0.727, "impurity_bands_in_the_gap": [{"spin": "majority", "mean_eV": 1.66, "range_eV": [1.51, 1.8], "filled_percent": 100, "on_the_dopant_percent": 72, "on_its_neighbours_percent": 17, "can_hold_electrons": 2}], "dopant's_own_levels": [{"shell": "d", "lies": "in the gap", "spin": "majority", "mean_eV": 1.66, "range_eV": [1.51, 1.79], "filled_percent": 100, "on_the_dopant_percent": 72}, {"shell": "d", "lies": "in the conduction band", "spin": "majority", "mean_eV": 2.79, "range_eV": [2.62, 2.98], "filled_percent": 0, "on_the_dopant_percent": 77}, {"shell": "d", "lies": "in the conduction band", "spin": "minority", "mean_eV": 4.21, "range_eV": [3.57, 4.92], "filled_percent": 0, "on_the_dopant_percent": 75}], "energies_looked_at_eV": [-1.0, 6.1], "notes": ["The cell's own gap is narrower than that between these edges, since other states lie between them."]}, "agreement": "The methods agree on the number of free carriers. At the undoped lattice the gap widens in HSE06, r²SCAN, TASK and LAK."}, "run_times": ["PBEsol relaxation of a doped cell in VASP, 12 runs (28 to 56 atoms): 136 to 1,162 s each on 8 vCPUs (AMD EPYC, Intel Xeon).", "r²SCAN relaxation of a doped cell in VASP, 5 runs (28 to 56 atoms): 1,683 to 5,107 s each on 32 vCPUs (AMD EPYC, Intel Xeon).", "r²SCAN relaxation of a doped cell in VASP, 4 runs (28 atoms): 843 to 1,324 s each on 16 vCPUs (AMD EPYC, Intel Xeon).", "r²SCAN stress of the doped cell in VASP (28 atoms): 1,416 s on 32 vCPUs (Intel Xeon).", "r²SCAN stress of the undoped cell in VASP (28 atoms): 260 s on 16 vCPUs (Intel Xeon).", "r²SCAN bands of the doped cell in VASP (28 atoms): 625 s on 32 vCPUs (Intel Xeon).", "r²SCAN bands of the undoped cell in VASP (28 atoms): 406 s on 16 vCPUs (AMD EPYC).", "TASK bands of the doped cell in VASP (28 atoms): 2,338 s on 32 vCPUs (Intel Xeon).", "TASK bands of the undoped cell in VASP (28 atoms): 573 s on 16 vCPUs (Intel Xeon).", "LAK bands of the doped cell in VASP (28 atoms): 731 s on 32 vCPUs (AMD EPYC).", "LAK bands of the undoped cell in VASP (28 atoms): 308 s on 16 vCPUs (Intel Xeon).", "HSE06 bands of the doped cell in VASP (28 atoms): 4,300 s on 32 vCPUs (Intel Xeon).", "HSE06 bands of the undoped cell in VASP (28 atoms): 2,607 s on 32 vCPUs (AMD EPYC)."]}